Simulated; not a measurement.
{"formula": "Ba8Sb4H2O", "space_group": "I4/mmm", "property": "surface energy and band edges", "of": {"face": "(0 0 1)", "terminations": ["Ba, with Sb at 0.67 Å beneath it as cut", "Ba, with Sb at 0.78 Å beneath it as cut"]}, "method": {"name": "r²SCAN+rVV10 on a slab, with HSE06 for the band edges that are marked so", "program": "dft", "known_error": "In our tests on ten faces, ionisation energies were on average 0.4 eV off in HSE06 and 0.8 in r²SCAN, and up to 1.1 and 1.7 too low (MgO), and seven faces' affinities 0.3 and 0.4 eV off on average, and up to 0.9 and 1.2; the surface energy is untested."}, "notes": ["The band edges are the crystal's own, and leave out the face's states in the gap, which either side may hold.", "The cut breaks 7.4 Ba–Sb (3.49 to 3.60 Å) bonds per nm², for the two new faces together.", "The slab's two sides differ, so its energy and stress are their means, and any pair of numbers is in the order of the terminations.", "The slab is bare and stoichiometric. A learned potential (PET-OMat) chose its cut and starting positions, from which r²SCAN+rVV10 relaxed it, with its middle held. A reconstruction may have been missed.", "The remaining notes are on the crystal's structure and ground state.", "Without spin–orbit coupling, a narrow gap in r²SCAN+rVV10 of a compound of Sb, Te, Hg or Tl can be too wide as well as too narrow.", "With spin–orbit coupling a gap in r²SCAN+rVV10 is usually too narrow, so it needn't be nearer the real one than the gap without."], "values": {"mean_surface_energy_J_per_m2": 0.42, "ionisation_energy_eV": [3.52, 2.72], "electron_affinity_eV": [2.63, 1.82], "ionisation_energy_hse06_eV": [3.63, 2.79], "electron_affinity_hse06_eV": [2.49, 1.65], "filled_surface_states_above_valence_top_eV": 0.49, "mean_tensile_surface_stress_averaged_over_directions_N_per_m": 0.8, "outer_atoms_move_out_from_slab_middle_A": [{"Ba": -0.03}, {"Ba": -0.04}]}, "structure": {"cell": {"a": 5.182, "c": 37.761}, "sites": [["Ba", "4c", 0, 0.5, 0], ["Ba", "4d", 0, 0.5, 0.25], ["Ba", "4e", 0, 0, 0.0846], ["Ba", "4e", 0, 0, 0.3407], ["Sb", "4e", 0, 0, 0.1798], ["Sb", "4e", 0, 0, 0.433], ["O", "2a", 0, 0, 0], ["H", "4e", 0, 0, 0.2711]], "relaxed_in": "r²SCAN+rVV10", "starting_structure": "a calculated one from the Materials Project", "slab": {"atoms": 30, "thickness_A": 37.8, "surface_cell": {"a": 5.18, "b": 5.18, "gamma": 90.0}}}, "ground_state": {"method": "r²SCAN+rVV10", "program": "dft", "energy_above_hull_meV_per_atom": 6, "magnetic_order": "none"}, "notes_on_the_results": {"notes": ["The values leave out spin–orbit coupling, which takes the crystal's gap from 0.90 to 0.72 eV, and can move both band edges."]}, "run_times": {"this_property": ["The learned potential PET-OMat, first guess at the structure, which DFT may not use (15 atoms): 12 s on 4 vCPUs (AMD EPYC).", "The learned potential PET-OMat, screening and relaxations of candidate slabs, 4 runs: from 65 s (at most 200 atoms, 1 face) to 7.9 min (at most 128 atoms, 13 faces) on 16 vCPUs, summing to 13 min.", "r²SCAN+rVV10 single point, 16 runs: from 16 s (30 atoms, 4 k-points, cell with vacuum) to 3.8 min (150 atoms, 6 k-points, cell with vacuum) on 16 vCPUs (AMD EPYC), summing to 18 min.", "r²SCAN+rVV10 single point, 5 runs (15 atoms): from 17 s (16 k-points, cell with vacuum) to 52 s (96 k-points) on 4 vCPUs (AMD EPYC), summing to 2.9 min.", "r²SCAN+rVV10 relaxation in a fixed cell, 10 runs (cell with vacuum): from 14 s (15 atoms, 25 k-points, 6 steps) to 5.0 min (150 atoms, 5 k-points, 7 steps) on 16 vCPUs (AMD EPYC), summing to 20 min.", "r²SCAN+rVV10 single point with band energies, 5 runs (cell with vacuum): from 32 s (30 atoms, 36 k-points, bands at 17 k-points) to 10 min (150 atoms, 6 k-points, bands at 13 k-points) on 16 vCPUs (AMD EPYC), summing to 20 min.", "r²SCAN+rVV10 single point with band energies (15 atoms, 49 k-points, bands at 1 k-point): 16 s on 4 vCPUs (AMD EPYC).", "HSE06 single point with band energies (15 atoms, 49 k-points, bands at 3 k-points): 30 s on 32 vCPUs (AMD EPYC).", "HSE06 single point, 3 runs (cell with vacuum): from 34 s (15 atoms, 16 k-points) to 9.1 min (60 atoms, 4 k-points) on 16 vCPUs (AMD EPYC), summing to 12 min.", "Together these used 22 vCPU-hours.", "These runs were for 5 cuts of its faces together."]}}